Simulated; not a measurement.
{"step": "CH2CHCC* → CHCHCC* + H*", "face": "Cu(111)", "about": "Part of a network of reactions for the thermal atomic layer deposition of Cu on itself. The slab was cut from the crystal at rev-vdW-DF2's lattice (a = 3.608 Å), and is 6.2 Å thick, with its lowest 50% of atoms held. In rev-vdW-DF2's tests of this slab with Cl, CO and an adatom, a finer k-mesh than the energies' moved an energy of adsorption by up to 0.02 eV (1.4%), a wider cell (where the site was the same) by 0.03 eV (2.2%), and more held layers by 0.04 eV (3.0%), where the percentages are of those energies' mean size.", "method": "Plane-wave PAW DFT in our DFT code. rev-vdW-DF2 made the structures and vibrations, from starts that learned potentials proposed, and r²SCAN+rVV10, optB88-vdW and RPBE are single points on those structures. optB88-vdW is close kin to rev-vdW-DF2, so their agreement shows little, and RPBE has no dispersion, so it binds large fragments too weakly. A star marks what is adsorbed. Each fragment is alone in its cell on a clean face, where a film that grows is crowded and rough. Energies are electronic, with no zero-point energy unless they say so. The slab is Cu64, with its lowest 32 atoms held, in a cell of 0.90 nm² by 22.5 Å, with a dipole correction. Its k-mesh is 2×2 shifted for structures and 4×4 shifted for energies, which are extrapolated from a Gaussian smearing of 0.2 eV. Each energy had a search for lower electronic states. rev-vdW-DF2's also tested for a magnet, and the other methods have spin only where it found one. Wavenumbers are with the slab held still, so by the reduced mass the stretch of a bond to one of its atoms is too low, by up to about half where that atom is much the lighter. Reactants and products are each at their lowest found, and apart, from runs that aren't among those timed here. Atoms count as bonded within 1.22 times the sum of their covalent radii plus 0.1 Å, and hollows of different stacking aren't told apart.", "search": "The learned potential PET-MAD began 18 scans and 40 guesses with the bonds half made, and refined the lowest, which it also tried at 24 other places. Another learned potential climbed from 32 copies of the lowest tops. DFT tried 3 of the lowest paths, and a lower one may exist. Moves between sites and conformers are taken to be faster than the step. One calculator jumped between all these structures, which is the likely cause of any warning on its trajectory's energy.", "known_errors": ["Against 15 barriers of small molecules on Ru, Rh, Ir and NiAl, derived from measurements (three are those of functionals that match molecular beams, one of them RPBE), the mean absolute error was 0.41 eV (46% of the mean size) in rev-vdW-DF2, 0.50 (55%) in r²SCAN+rVV10, 0.35 (39%) in optB88-vdW and 0.16 (18%) in RPBE. On average rev-vdW-DF2 put the 7 from the gas 0.56 eV (77%) too low, the 5 splittings on the surface 0.29 eV (31%) too low and the 3 recombinations 0.28 eV (22%) too high. In rev-vdW-DF2, 29 differences between them of over 0.2 eV (0.87 on average) were 58% off, and 86% had the right sign. So rev-vdW-DF2 missed our pass mark (0.2 eV and 25%, with differences under 50% off and 85% right in sign). RPBE met it. Trends between faces are barely tested. No measured case had a halogen, a precursor or a large ligand, or was on Mo or a silicide.", "A random 162 steps were searched again on PET-MAD alone, about three times as hard and from another seed. In rev-vdW-DF2 its top was over 0.1 eV lower (about 14% of a typical barrier) in 24, and that much higher in 11. Only 10 of the lower ones were converged saddles that lead to the products, and those were at most 0.5 eV lower.", "As a test of the program alone, VASP made r²SCAN+rVV10 single points on the same structures for 1099 steps of smaller fragments without spin. Its barriers differed from our DFT code's by a mean 0.004 eV (0.6% of their mean size), and by at most 0.03."], "outcome": "The top is a saddle that was converged on DFT's forces, with a negative curvature along its mode. DFT relaxations from its two sides gave the structures before and after it. Those could stop at 0.05 eV/Å, so either may be a shelf and no true minimum.", "top_above_the_reactants_eV": {"rev-vdW-DF2": 1.24, "r²SCAN+rVV10": 0.99, "optB88-vdW": 1.41, "RPBE": 1.71, "range": "0.72 eV, 54% of their mean size (0.42 eV without RPBE)"}, "reaction_energy_eV": {"rev-vdW-DF2": 0.53, "r²SCAN+rVV10": 0.19, "optB88-vdW": 0.68, "RPBE": 0.98, "range": "0.79 eV, 133% of their mean size (0.49 eV without RPBE)", "signs": "agree"}, "rates": {"about": "By transition-state theory, at kT/h over the highest in free energy of the top and the two sides, with no tunnelling, diffusion or count of equivalent paths. Where two fragments meet, a constant is per site, and is to be multiplied by both coverages. The adsorbate's atoms vibrate harmonically on a rigid slab, with imaginary modes and those under 50 cm⁻¹ raised to that, which understates the entropy of what is loosely bound.", "°C": [200, 300, 400], "forward": {"rev-vdW-DF2_zero_point_change_to_the_top_eV": -0.19, "rev-vdW-DF2_prefactor_over_the_top_at_300_°C_per_s": "6.8e+11", "log10_rate_constant_per_s": {"rev-vdW-DF2": [0.5, 2.5, 4.0], "r²SCAN+rVV10": [3.2, 4.7, 5.8], "optB88-vdW": [-1.2, 1.1, 2.7], "RPBE": [-4.4, -1.6, 0.5], "range": [7.6, 6.3, 5.3], "range_without_RPBE": [4.4, 3.6, 3.1]}}, "backward": {"rev-vdW-DF2_zero_point_change_to_the_top_eV": -0.04, "rev-vdW-DF2_prefactor_over_the_top_at_300_°C_per_s": "1.6e+13", "log10_rate_constant_per_s": {"rev-vdW-DF2": [6.0, 7.3, 8.3], "r²SCAN+rVV10": [5.1, 6.5, 7.6], "optB88-vdW": [5.7, 7.1, 8.1], "RPBE": [5.8, 7.2, 8.1], "range": [0.9, 0.8, 0.7], "range_without_RPBE": [0.9, 0.8, 0.7]}}}, "in_rev-vdW-DF2": {"apart": {"CH2CHCC*": "C to 3 Cu; C to 1 Cu", "CHCHCC*": "C to 3 Cu; C to 1 Cu; C to 2 Cu", "H*": "H to 3 Cu"}, "along_the_path": {"before": {"eV_against_the_top_on_the_structures_mesh": -1.11, "parting_C5–H6_Å": 1.09, "bonded": "C to 3 Cu; C to 2 Cu; C to 1 Cu (×2)"}, "top": {"eV_against_the_top_on_the_structures_mesh": 0.0, "parting_C5–H6_Å": 1.76, "bonded": "C to 3 Cu; C to 1 Cu; C to 2 Cu; H to 1 Cu"}, "after": {"eV_against_the_top_on_the_structures_mesh": -0.63, "parting_C5–H6_Å": 2.97, "bonded": "C to 3 Cu; C to 1 Cu; C to 2 Cu; H to 3 Cu"}}, "at_the_top": {"bonds_to_the_slab_Å": {"C1–Cu(s)": [1.91, 2.1, 2.11], "C2–Cu(s)": [2.18], "C5–Cu(s)": [1.98, 2.23], "H6–Cu(s)": [1.57]}, "own_bonds_Å": {"C1–C2": 1.28, "C2–C3": 1.4, "C3–H4": 1.1, "C3–C5": 1.4, "C5–H7": 1.1}, "bader_charge_e": -0.92, "bader_charges_e": {"C1": -0.29, "C2": -0.41, "C3": 0.02, "H4": 0.07, "C5": -0.28, "H6": -0.07, "H7": 0.05}, "work_function_eV": {"clean": 5.02, "with_it": 4.49}, "d_band_centre_of_the_bonded_atoms_when_clean_eV": -2.44, "largest_move_of_a_slab_atom_Å": 0.18, "wavenumbers_cm-1": "1024i 101 152 187 236 271 344 384 402 431 617 724 893 941 1114 1217 1358 1560 1825 3007 3030", "structure_Å": "C1 0.00 0.00 1.39; C2 1.16 0.37 1.79; C3 2.40 0.72 2.35; H4 2.41 1.28 3.29; C5 3.60 0.33 1.75; H6 3.46 -1.39 1.36; H7 4.50 0.52 2.35; Cu(s) -1.26 -0.68 0.12; Cu(s) 1.32 -0.75 -0.07; Cu(s) 0.05 1.61 0.04; Cu(s) 3.92 -0.66 0.06; Cu(s) 2.72 1.61 0.15"}}, "run_times": ["a search for a fragment's poses with the learned potential PET-MAD (71 atoms): 300 s on 16 vCPUs (AMD EPYC).", "a search for a step's saddles with the learned potential PET-MAD (71 atoms): 507 s on 16 vCPUs (Intel Xeon).", "rev-vdW-DF2 search for a saddle and its ends in our DFT code, with the learned potential PET-MAD choosing the steps (71 atoms): 699 s on 16 vCPUs (AMD EPYC).", "rev-vdW-DF2 relaxation of a slab in our DFT code (64 atoms): 33 s on 16 vCPUs (AMD EPYC).", "rev-vdW-DF2 single point on a slab in our DFT code, with a search for lower electronic states, 3 runs (64 to 71 atoms): 61 to 443 s each on 16 vCPUs (AMD EPYC, Intel Xeon).", "r²SCAN+rVV10 single point on a slab in our DFT code, with a search for lower electronic states, 2 runs (64 to 71 atoms): 132 to 156 s each on 16 vCPUs (AMD EPYC).", "optB88-vdW single point on a slab in our DFT code, with a search for lower electronic states, 2 runs (64 to 71 atoms): 51 to 214 s each on 16 vCPUs (AMD EPYC, Intel Xeon).", "RPBE single point on a slab in our DFT code, with a search for lower electronic states, 2 runs (64 to 71 atoms): 39 to 42 s each on 16 vCPUs (AMD EPYC).", "searches for saddles and their ends with a learned potential, and not DFT (71 atoms): 6 s on one shared H100.", "rev-vdW-DF2 force constants of an adsorbate by finite differences in our DFT code, 2 runs (71 atoms): 875 to 2,481 s each on 16 vCPUs (Intel Xeon)."]}